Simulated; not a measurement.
{"formula": "EuTe", "space_group": "Fm-3m", "property": "relaxed structure and ground state", "method": {"name": "r²SCAN", "program": "VASP 6.6.1", "in_general": "The crystal is relaxed with density functional theory in VASP, a plane-wave PAW code, using r²SCAN, a meta-GGA functional, with spin. DFT starts from a learned potential's guess (PET-MAD or PET-OMat) where that lies near the starting structure, and from the starting structure too where the guess goes far. A few collinear magnetic orders are tried wherever a moment survives, and the relaxation keeps the starting symmetry unless such an order lowers it. All this is at 0 K, for perfectly ordered crystals, without zero-point energy, spin–orbit coupling, a Hubbard U or long-range dispersion forces. VASP gives the energies, forces and stresses, and our own optimiser moves the atoms and the cell, with the stress corrected for the finite cutoff.", "caveats": ["r²SCAN can make the volume of a compound of divalent Eu 5% too small. It also binds trivalent Eu too weakly, by about 0.6 eV for each Eu atom beyond its usual error, in our test against measurement.", "The ground state's runs didn't search the filling of the open d or f shell, so a state of lower energy, perhaps with a gap, may have been missed."]}, "notes": ["r²SCAN can make the volume of a compound of divalent Eu 5% too small. It also binds trivalent Eu too weakly, by about 0.6 eV for each Eu atom beyond its usual error, in our test against measurement."], "structure": {"cell": {"a": 6.547}, "sites": [["Eu", "4a", 0, 0, 0], ["Te", "4b", 0.5, 0.5, 0.5]], "relaxed_in": "r²SCAN", "starting_structure": "a measured one from the Crystallography Open Database", "before_relaxation": {"space_group": "Fm-3m", "cell": {"a": 6.572}, "sites": [["Eu", "4a", 0, 0, 0], ["Te", "4b", 0.5, 0.5, 0.5]]}}, "values": {"volume_Å3_per_atom": 35.07, "density_g_per_cm3": 6.62, "formation_energy_eV_per_atom": -1.961, "cohesive_energy_eV_per_atom": 4.21, "band_gap_eV": 0.0, "magnetic_order": "ferromagnetic", "net_spin_moment_μB_per_formula_unit": 7.0, "largest_atomic_spin_moment_μB": 6.89}, "measured": ["Measured at an unlisted temperature: a = 6.572 Å (Klemm and Senff, Zeitschrift für anorganische und allgemeine Chemie, 1939; COD 1010578). Cells that old were often given in kX units, and so may be 0.2% too short. The relaxed volume is 1.1% smaller."], "notes_on_the_results": {"notes": ["Relaxed EuTe: space group Fm-3m, 2 atoms in the primitive cell, 35.07 Å³ per atom, 6.62 g/cm³", "Neighbours: Eu has 6 Te at 3.27 Å [EuTe₆ octahedron]. Te has 6 Eu at 3.27 Å.", "Formation energy: −1.961 eV per atom, from distorted bcc Eu (space group Cmme, antiferromagnetic in r²SCAN) and trigonal Te (space group P3_121).", "Magnetism: ferromagnetic, with a net moment of 7.00 μB per formula unit (μ₀M = 1.163 T). The pairs that Te bridges at over 140° are Eu–Te–Eu at 6.55 Å (180°). The moments within atomic spheres, whose radii are about 0.4 of each atom's shortest bond and so grow with it, are Eu 6.89, Te −0.07 μB.", "This is the lowest state found from five collinear starts. On the structure relaxed from parallel spins, rougher runs with fewer k-points give the states these energies in meV per Eu, by the share of Eu–Eu pairs that are opposed: parallel, 0; 1/3 at 4.63 Å and 1/3 at 6.55 Å, +10.2; half at 4.63 Å and all at 6.55 Å, +13.4; 2/3 at 4.63 Å and none at 6.55 Å, +18.9. With each relaxed and with the full k-points, the best other state of short period lies 12.3 meV per Eu higher. An order that turns over less often, as with two layers up and two down, or unevenly, as with one spin in four, lies closer to parallel spins, at +9.5 meV per Eu with the full k-points, but isn't counted as the best other state. The list leaves out further states, from +19.3 up.", "Band gap (r²SCAN): none, as the valence and conduction bands overlap, by at least 0.20 eV. The density of states at the Fermi level, averaged over about 0.1 eV, is 0.23 per eV per atom. Its spin polarisation is 100%, in favour of the majority spin. It is a half-metal: the minority spin has a gap of 2.01 eV, with the Fermi level 1.87 eV above the gap's lower edge. But r²SCAN puts europium's filled 4f states too high, which often closes a gap, and makes what is said of the two spins unreliable. The electrons here nearly fill whole bands, so the real crystal may well be a semiconductor."], "on_the_method": {"caveats": ["The density of states at the Fermi level, averaged over about 0.1 eV, is 0.23 per eV per atom. Its spin polarisation is 100%, in favour of the majority spin. It is a half-metal: the minority spin has a gap of 2.01 eV, with the Fermi level 1.87 eV above the gap's lower edge. But r²SCAN puts europium's filled 4f states too high, which often closes a gap, and makes what is said of the two spins unreliable."]}}, "run_times": {"this_calculation": ["VASP, r²SCAN single point, 6 runs (spin-polarised, light settings): from 62 s (2 atoms, 4×4×4 k-mesh) to 12 min (8 atoms, 128 k-points) on 4 vCPUs (AMD EPYC), summing to 32 min.", "The learned potential PET-OMat, finite-difference Hessian to precondition DFT's relaxation, 5 runs: from 7 s (2 atoms) to 9 s (8 atoms) on 4 vCPUs, summing to 40 s.", "VASP, r²SCAN relaxation, 2 runs (2 atoms, 9×9×9 k-mesh, spin-polarised, 3 steps): 5.5 to 5.7 min each on 4 vCPUs (AMD EPYC).", "VASP, r²SCAN relaxation, 3 runs (spin-polarised): from 1.9 min (2 atoms, 12×12×12 k-mesh, 3 steps) to 73 min (8 atoms, 432 k-points, 7 steps) on 16 vCPUs, summing to 86 min.", "VASP, r²SCAN single point with band energies (2 atoms, 12×12×12 k-mesh, bands at 271 k-points, spin-polarised): 4.6 min on 4 vCPUs (AMD EPYC).", "Together these used 26 vCPU-hours."]}}